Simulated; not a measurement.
{"formula": "Gd2YNiPt2Sn3", "space_group": "Amm2", "property": "orbital make-up of the electronic states", "method": {"name": "r²SCAN, with Löwdin's projections of the states", "program": "our DFT code", "known_error": "In our tests on 61 crystals, our DFT code and VASP agreed within 0.05 eV on a centre and 1 point on a share nine times in ten, but another choice of orbitals often changes a share by 10 to 60% of itself, and typically moves a centre by 0.1 eV, or by 0.3 for an early metal's d and 0.7 for a metal's p."}, "notes": ["Our DFT code projects the states on free atoms' orbitals, made orthogonal by Löwdin's method, and our own script averages over energy, so counts and shares are approximate.", "A shell's centre is the mean energy of the middle 80% of its filled states, over all its element's atoms, and its marks are the means around their 10% and 90% points. Its count includes its share of the bonds, so a formally empty shell has one too.", "r²SCAN puts Gd's filled 4f states about 3 eV too high, and its empty ones too low.", "Energies are from the Fermi level, and states are counted down to −12 eV, or −17 for Gd 5d, Y 4d, Sn 5s and Sn 5p. A shell may have gaps between its marks, so its centre is a mean and needn't be a level. Weight in a distant band can pull a mark far out, and the centre too.", "Densities of states are of both spins, and are converged to about 5%, except beside narrow peaks and in dips. Those at the Fermi level are averaged over about 0.1 eV, so beside a steep edge they take in its tail.", "The rest of the states lies in shells that aren't named, such as most elements' outer s, or in no orbital, as between the atoms. Most metals' empty p shells aren't projected on, so their neighbours' counts and shares take in part of that weight.", "The d shells of Gd and Y are wide enough to take in part of the neighbours' states, so their weight in the filled states and at the Fermi level can be too high.", "These states are calculated without spin–orbit coupling, which would split Gd 4f, Pt 5d and Sn 5p.", "The remaining notes are on the crystal's structure and ground state.", "r²SCAN can choose the wrong magnetic order in a metal."], "caution": "The crystal's structure or ground state is in some doubt; see the notes after the results.", "structure": {"cell": {"a": 3.943, "b": 12.952, "c": 7.482}, "sites": [["Gd", "4d", 0, 0.2035, 0], ["Y", "2a", 0, 0, 0.3906], ["Ni", "2a", 0, 0, 0.7956], ["Pt", "4e", 0.5, 0.1658, 0.2967], ["Sn", "2b", 0.5, 0, 0.043], ["Sn", "4e", 0.5, 0.1229, 0.6728]], "relaxed_in": "r²SCAN", "starting_structure": "a calculated one from the Open Quantum Materials Database"}, "values": {"filled_shells": {"Gd 5d": {"electrons_per_atom": 2.2, "centre_eV": -2.87, "lower_mark_eV": -6.6, "upper_mark_eV": -0.5}, "Gd 4f": {"electrons_per_atom": 7.1, "centre_eV": -5.38, "lower_mark_eV": -5.4, "upper_mark_eV": -5.3}, "Y 4d": {"electrons_per_atom": 2.1, "centre_eV": -2.81, "lower_mark_eV": -6.5, "upper_mark_eV": -0.5}, "Ni 3d": {"electrons_per_atom": 8.9, "centre_eV": -2.1, "lower_mark_eV": -3.0, "upper_mark_eV": -1.2}, "Pt 5d": {"electrons_per_atom": 9.0, "centre_eV": -3.59, "lower_mark_eV": -4.6, "upper_mark_eV": -2.3}, "Sn 5s": {"electrons_per_atom": 1.4, "centre_eV": -7.89, "lower_mark_eV": -9.9, "upper_mark_eV": -3.2}, "Sn 5p": {"electrons_per_atom": 2.9, "centre_eV": -3.11, "lower_mark_eV": -6.1, "upper_mark_eV": -0.7}}, "states_at_the_fermi_level_per_eV_per_atom": 0.29, "mean_states_per_eV_per_atom_in_ranges_from_the_fermi_level": {"−1.5 to 0 eV": 0.53, "−0.3 to 0 eV": 0.31, "0 to 0.3 eV": 0.3, "0 to 1.5 eV": 0.52}, "shares_at_the_fermi_level_percent": {"Gd 5d": 25, "Sn 5p": 19, "Y 4d": 12, "Ni 3d": 11, "Pt 5d": 10, "Sn 5s": 4, "Gd 4f": 1, "the rest": 17}, "states_at_the_fermi_level_per_eV_per_atom_of_its_element": {"Gd 5d": 0.33, "Gd 4f": 0.017, "Y 4d": 0.31, "Ni 3d": 0.3, "Pt 5d": 0.13, "Sn 5s": 0.035, "Sn 5p": 0.16}}, "ground_state": {"method": "r²SCAN", "program": "our DFT code", "energy_above_hull_meV_per_atom": 1, "magnetic_order": "antiferromagnetic", "kind_of_order_is_decided_in_this_method": false}, "notes_on_the_results": {"notes": ["Within 1.5 eV of the Fermi level the density of states, per eV and atom and averaged over about 0.1 eV, is highest (1.18) at the upper end of that range. Within 1.5 eV of the Fermi level it is lowest (0.28) at +0.10 eV.", "The remaining notes are on the crystal's structure and ground state.", "The magnetic order is undecided, since the lowest states are too close to rank with confidence."]}, "run_times": {"this_property": ["Our DFT code, r²SCAN single point with density of states (18 atoms, 6×6×6 k-mesh, 10×10×10 k-mesh for the density of states, spin-polarised): 7.2 min on 16 vCPUs (Intel Xeon)."]}}